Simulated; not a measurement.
{"series": "Selective deposition: Ru(EtCp)₂ [bis(ethylcyclopentadienyl)ruthenium], after hexyne [3-hexyne], on two surfaces. The first is bare Ru(0001), and the second is each member in turn", "what_changes": "the second surface", "about": "These values are gathered from the members' own records, and the series may have further members that aren't given here. A pair of members is compared in the methods that have both. The methods disagree on it if two put it in opposite orders, each by more than any stated margin, and it's otherwise too close to tell if one is within that margin. Signs are counted likewise. A percentage is null where the mean size is within the margin. Agreement between methods doesn't show that they're right.", "quantities": [{"quantity": "the inhibitor's binding energy on the first clean surface less that on the second, in eV, which is negative where the first binds it more strongly", "methods_and_checks": ["Plane-wave PAW DFT, on periodic slabs. Learned potentials quenched any glass and proposed the poses and paths, and r²SCAN+rVV10 refined the lowest, so it gives the structures, bond lengths and charges. The other functionals' energies are single points on those structures, with hybrids only where the slab has a gap. A lower pose or path may exist, and only a few sorts of first reaction were searched. This method's transition states missed our check against measurements: r²SCAN+rVV10 put 18 of 19, mostly of small molecules on silicon and metals, lower against the gas than experiments do, and was off by 0.38 eV on average (76% of their mean size, or 3.7 decades in a rate at 250 °C), and rev-vdW-DF2 by 0.30 eV (59%). A second check judged r²SCAN+rVV10's mean errors by pass marks that we fixed beforehand. Its measurements are mostly of small molecules, and its desorptions mostly of weakly bound ones, near 200 K. The 55 free-energy barriers to desorption from metals were 22% off, mostly too high, which passes, but is no better than guessing one value for all (rev-vdW-DF2 was 30% off, mostly too low, and misses). Without Au and Ag r²SCAN+rVV10's error is 32%, which would miss. The 31 on bare oxides and graphite were 18% off, which passes (rev-vdW-DF2 was 29% off, and misses). The 20 prefactors of desorption were 1.5 decades off, mostly too high, which only just passes, but is no better than guessing one value for all. The 16 free-energy barriers to a first reaction on metals were 26% off, mostly too low, which misses (rev-vdW-DF2 was 26% off, mostly too low, and misses). The 14 free-energy barriers to a layer's decomposition on metals were 51% off, mostly too high, which misses, and is no better than guessing one value for all (rev-vdW-DF2 was 50% off, and misses). The worst was four times too high, in a perfect layer that left its fragments no free site, and 3 more layers gave no value. The 10 chances that a precursor reacts at a collision were 4.2 decades off, too high in 8, which misses, and is no better than guessing one value for all (rev-vdW-DF2 was 4.0 decades off, too high in 8, and misses). About half of those references are our estimates from the dose that saturates a face, whereas the calculation is for its best site. The 12 chances that H₂ or CH₄ reacts at a collision with a metal were 1.6 decades off, too high in 12, which passes (rev-vdW-DF2 was 1.0 decades off, too high in 10, and passes). The 43 full layers' densities were 27% off, which misses. On metals the outcome was right for 42 of 43 molecules that react on heating, and 18 of 27 that leave whole, which misses. Another 5 of its slowest cases hadn't ended. No rate was checked for a precursor of Mo, Ru or Hf, on a native oxide, or for any precursor on a layer. These are calculated steps on ideal slabs, and no forecast of whether or where a film grows, even where the methods agree. A rule that we built on such steps called 22 of 50 published cases of selective deposition rightly (44%), where always saying “no selectivity” gets 25."], "members": [{"member": "AlN(0001), with NH₂ on three in four of the top Al atoms and NH₃ on the rest", "r²SCAN+rVV10": -3.03, "rev-vdW-DF2": -2.73, "optB88-vdW": -2.38}, {"member": "amorphous Al₂O₃ with 7.2 OH per nm²", "note": "Its binding on Al₂O₃ has these doubts. One of the face's protons moved to, or well towards, another atom under the bound molecule. The binding includes that, and no barrier to it was searched for.", "r²SCAN+rVV10": -2.73, "rev-vdW-DF2": -2.5, "optB88-vdW": -2.14}, {"member": "amorphous HfO₂ with 6.7 OH per nm²", "r²SCAN+rVV10": -2.62, "rev-vdW-DF2": -2.43, "optB88-vdW": -2.03}, {"member": "amorphous Si₃N₄ with 4.3 NH₂ and 4.3 NH per nm²", "r²SCAN+rVV10": -2.83, "rev-vdW-DF2": -2.51, "optB88-vdW": -2.15}, {"member": "amorphous Ta₂O₅ with 4.7 OH per nm²", "r²SCAN+rVV10": -2.58, "rev-vdW-DF2": -2.33, "optB88-vdW": -1.94}, {"member": "amorphous TiO₂ with 4.1 OH per nm²", "r²SCAN+rVV10": -2.63, "rev-vdW-DF2": -2.37, "optB88-vdW": -1.95}, {"member": "hydroxylated monoclinic ZrO₂(-111), with 4.5 bridging OH per nm²", "r²SCAN+rVV10": -2.76, "rev-vdW-DF2": -2.54, "optB88-vdW": -2.16}, {"member": "methylated amorphous SiO₂ (a model of SiOCH), with 2.8 Si–CH₃ and 1.4 OH per nm²", "r²SCAN+rVV10": -2.81, "rev-vdW-DF2": -2.48, "optB88-vdW": -2.1}, {"member": "β-Si₃N₄(0001) with 6.0 OH and 6.0 NH per nm²", "r²SCAN+rVV10": -2.92, "rev-vdW-DF2": -2.64, "optB88-vdW": -2.29}], "agreement": {"margin": 0.05, "all methods": {"on_each_member's_sign": {"agree": 9, "disagree": 0}, "on_each_pair's_order": {"agree": 26, "disagree": 0, "too_close_to_tell": 10}}, "rev-vdW-DF2 against r²SCAN+rVV10": {"on_each_member's_sign": {"agree": 9, "disagree": 0}, "on_each_pair's_order": {"agree": 26, "disagree": 0, "too_close_to_tell": 10}, "mean_difference": 0.264, "mean_absolute_difference_as_percent_of_the_mean_size": 9.6, "mean_absolute_difference_in_changes_between_members_as_percent_of_their_mean_size": 32.4}, "optB88-vdW against r²SCAN+rVV10": {"on_each_member's_sign": {"agree": 9, "disagree": 0}, "on_each_pair's_order": {"agree": 27, "disagree": 0, "too_close_to_tell": 9}, "mean_difference": 0.641, "mean_absolute_difference_as_percent_of_the_mean_size": 23.2, "mean_absolute_difference_in_changes_between_members_as_percent_of_their_mean_size": 29.2}}}]}